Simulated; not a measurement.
{"formula": "Ge", "space_group": "P6_3/mmc", "property": "point defect", "of": {"defect": "P on Ge's site"}, "method": {"name": "HSE06 supercell at one k-point, with the atoms held where r²SCAN left them after a search in PBEsol, and corrected for its size", "program": "VASP 6.6.1, with our DFT code for the band gap and the permittivities, and pydefect 0.10.1 for the correction", "known_error": "Twenty donors' levels were 0.13 eV from measured ones on average, but the eight deeper than 0.1 eV were 0.3 off and the worst 1.2; those tests had no host whose gap r²SCAN closes."}, "notes": ["A shallow level's depth isn't the hybrid's own, since the model takes its mass and permittivity from the study in r²SCAN."], "caution": "Some of these results are doubtful; see the notes after them.", "structure": {"cell": {"a": 3.996, "c": 6.603}, "sites": [["Ge", "4f", "1/3", "2/3", 0.063]], "relaxed_in": "r²SCAN", "starting_structure": "a calculated one from the Materials Project"}, "values": {"host_band_gap_eV": 0.39, "stable_charges": [1, 0], "further_charges_may_be_stable": true, "transition_levels": [{"charges": "+1/0", "above_valence_band_eV": 0.39, "below_conduction_band_eV": 0.0, "kind": "shallow donor"}]}, "measured": ["Measured on Ge (Fd-3m): defect level below the conduction band 12 meV (for P, donor ground state).", "Measured on Ge (diamond, Fd-3m): defect level below the conduction band 0.012 eV (for P, donor).", "Measured on Ge (phase not stated): defect level below the conduction band 0.012 eV (for P, 50 to 200 K, donor, electrical measurement).", "Measured on Ge (Fd-3m): defect level below the conduction band 0.012 eV (for P, shallow donor)."], "ground_state": {"method": "r²SCAN", "program": "our DFT code", "energy_above_hull_meV_per_atom": 16, "magnetic_order": "none"}, "notes_on_the_results": {"notes": ["Charges from +1 to −1 were calculated, in a supercell of 48 atoms whose images lie 10.4 Å apart. There, at one mean-value k-point, away from Γ, VASP relaxed ten defect structures with PBEsol, and then, with r²SCAN, the best at each charge that the defect held. A relaxation stops, often at its first step in the second functional, once it is predicted to gain under 4 meV more in the first or 8 meV in the second, and that gain is counted. One that runs out of steps may have up to 50 meV left. The size correction (after Kumagai and Oba) uses a static permittivity of 13.9 to 15.6 by axis, from our DFT code's perturbation theory with r²SCAN. That functional gives this crystal a direct gap of only 0.10 eV, so the permittivity is a rough one, from a coarse k-mesh that avoids the points of high symmetry.", "VASP then ran HSE06 on two of the defect's structures and on the perfect cell, with the atoms held. Those are the states that were stable in r²SCAN or might become so, and the hybrid hasn't tested any other charge. The valence-band top is the perfect cell's highest level, moved by r²SCAN's step from its k-point to the true top, and the gap of 0.4 eV is HSE06's by our DFT code.", "As the Fermi level rises through the gap, the defect's charge goes from +1 to 0. (+1/0) is shallow: no deeper state of its electron was found, and a hydrogen-like model with a calculated band mass of 0.12 free-electron masses binds it by under 0.01 eV. No negative state was found to be stable in the gap.", "Counting from the valence-band top, the study from r²SCAN's energies, in the same gap, has (+1/0) shallow, under 0.01 eV from the conduction-band bottom by a hydrogen-like model.", "At a charge of +1, it has 4 Ge at 2.40 to 2.44 Å, where Ge had 4 Ge at 2.46 Å.", "A DX centre isn't ruled out, since the search has missed that deep state of charge −1 in other such donors. With so narrow a gap in r²SCAN the bands are far from parabolic, so the band mass is rough, and so is a shallow level's depth. Only the nearest neighbours are listed, so longer bonds may be left out.", "The remaining notes are on the crystal's structure and ground state.", "Another structure of this formula, a measured one (COD 9011999) in space group Fd-3m, lies 15 meV per atom below the crystal.", "In r²SCAN, a gap as narrow as this crystal's is often half the real one, or less."]}, "run_times": {"this_property": ["Our DFT code, r²SCAN single point, 2 runs (4 atoms): 5 s (144 k-points) and 12 s (2,890 k-points) on 4 vCPUs (AMD EPYC).", "Our DFT code, HSE06 single point with band energies, 3 runs (4 atoms, 196 k-points): from 17 s (bands at 1 k-point) to 19 s (bands at 3 k-points) on 16 vCPUs (AMD EPYC), summing to 55 s.", "Our DFT code, r²SCAN single point with band energies (4 atoms, 320 k-points, bands at 4 k-points): 4 s on 4 vCPUs (AMD EPYC).", "Our DFT code, r²SCAN DFPT permittivity and Born charges with their ground state (4 atoms, 144 k-points): 2.2 min on 4 vCPUs (AMD EPYC).", "Our DFT code, r²SCAN DFPT Γ-point phonons with their ground state (4 atoms, 144 k-points): 3.0 min on 4 vCPUs (AMD EPYC).", "pydefect, finite-size charge corrections, 10 runs: 2 to 3 s each on 4 vCPUs (AMD EPYC), summing to 22 s.", "Its runs, timed or not, include those on the perfect crystal, and the semilocal search for the defect's structures."]}}